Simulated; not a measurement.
{"formula": "Na9Co2O7", "space_group": "Pca2_1", "property": "relaxed structure and formation energy", "method": {"name": "r²SCAN+U (U = 2.3 eV on Co)", "program": "dft", "known_error": "On oxides and halides with a U in our tests, it missed measured formation enthalpies by 0.03 eV per atom and volumes by 1% on average. Its competing phases and elements may have used any of our builds. Put on one zero, their energies agreed within 0.13 meV per atom in nine of ten, but about one magnetic run in fifty ended in another state."}, "notes": ["A learned potential took the relaxation's first steps, and DFT finished it. No distortion of lower symmetry was looked for, except any that an order of spins or orbitals brings, so the crystal may be unstable against one.", "The hull is built from a list of measured and predicted phases of these elements, in the same method. Most of those were relaxed by a learned potential and then loosely by DFT, which in a few left the potential's cell as it was.", "The energies of the metals with a U, and of O₂, F₂ and Cl₂, each have a shift that is fitted to measured formation enthalpies.", "A label such as Na1 counts that element's sites, in the structure's order.", "The formation energy is relative to bcc Na, Co's fitted energy and O₂'s fitted energy.", "Our list of phases has no other structure of this formula, so none was compared.", "In our tests on oxides, the gap in r²SCAN with a U missed measured ones by 0.5 eV on average, and was about as often too wide as too narrow.", "r²SCAN+U can choose the wrong magnetic order, or give one to a crystal that really has none."], "caution": "Some of these results are doubtful; see the notes after them.", "values": {"formation_energy_eV_per_atom": -1.441, "energy_above_hull_meV_per_atom": 9, "band_gap_eV": 1.73, "gap_is_direct": true, "least_direct_gap_eV": 1.73, "density_g_per_cm3": 3.08, "volume_Å3_per_atom": 13.09, "magnetic_order": "antiferromagnetic", "kind_of_order_is_decided_in_this_method": true, "net_moment_μB_per_formula_unit": 0.0, "dimensions_of_bonding": 3, "is_polar": true, "nearest_neighbours_Å": {"Co–O": 1.81, "Na–O": 2.23}, "neighbours": {"Na1": "6 O at 2.36 to 2.58 Å [NaO₆ octahedron, angles 83 to 98°]", "Na2": "5 O (3 at 2.28 to 2.36 and 2 at 2.65 to 2.77 Å) and 1 Na at 2.72 Å", "Na3 and Na6": "5 O at 2.27 to 2.71 Å [more O from 3.25 Å]", "Na4": "4 O at 2.23 to 2.61 Å [NaO₄, with angles of 88 to 145°; 1 more O at 3.19 Å]", "Na5": "5 O at 2.28 to 2.52 Å", "Na7": "4 O (3 at 2.27 to 2.34 and 1 at 3.01 Å), 1 Na at 2.66 Å and 1 Co at 2.85 Å [NaO₄, with angles of 89 to 136°; 2 more O at 3.35 to 3.42 Å]", "Na8": "5 O at 2.36 to 2.78 Å and 1 Na at 2.67 Å", "Na9": "4 O (2 at 2.30, 1 at 2.33 and 1 at 2.37 Å) [NaO₄, with angles of 77 to 142°; 2 more O at 3.16 to 3.25 Å]", "Co1": "4 O (2 at 1.87, 1 at 1.88 and 1 at 1.92 Å) [CoO₄ tetrahedron, angles 102 to 115°]", "Co2": "3 O (1 at 1.81, 1 at 1.83 and 1 at 1.90 Å) [CoO₃ trigonal plane]", "O1": "1 Co at 1.92 Å and 5 Na at 2.29 to 2.45 Å", "O2": "1 Co at 1.90 Å and 7 Na (6 at 2.23 to 2.65 and 1 at 3.01 Å)", "O3": "1 Co at 1.88 Å and 7 Na at 2.28 to 2.77 Å", "O4, O5, O6 and O7": "1 Co at 1.81 to 1.87 Å and 6 Na at 2.27 to 2.78 Å"}, "shortest_distances_of_other_pairs_Å": {"Na–Co": 2.79}, "lowest_mixture_of_other_formulas": [{"formula": "Na14Co2O9", "space_group": "P-3", "share_of_atoms": 0.463, "formation_energy_eV_per_atom": -1.417, "structure_is_from": "the Materials Project"}, {"formula": "Na3CoO3", "space_group": "P-1", "share_of_atoms": 0.389, "formation_energy_eV_per_atom": -1.502, "structure_is_from": "the Materials Project"}, {"formula": "Na4CoO3", "space_group": "Cc", "share_of_atoms": 0.148, "formation_energy_eV_per_atom": -1.418}], "energy_above_that_mixture_meV_per_atom": 9}, "measured": ["Measured at an unlisted temperature: a = 9.548 Å, b = 9.904 Å and c = 10.192 Å (Sofin et al., Solid State Sciences 6, 339, 2004; COD 1529178). The relaxed volume is 2.2% smaller. In the measured cell, the relaxed fractional coordinates put every atom within 0.17 Å of its measured place.", "Measured: volume 13.39 Å³/atom (diffraction)."], "structure": {"cell": {"a": 9.389, "b": 9.787, "c": 10.255}, "sites": [["Na", "4a", 0.0131, 0.2416, 0], ["Na", "4a", 0.0158, 0.6626, 0.252], ["Na", "4a", 0.0746, 0.1685, 0.2633], ["Na", "4a", 0.0749, 0.5467, 0.9851], ["Na", "4a", 0.0904, 0.0146, 0.5363], ["Na", "4a", 0.151, 0.0554, 0.837], ["Na", "4a", 0.1575, 0.6071, 0.6483], ["Na", "4a", 0.2149, 0.274, 0.5704], ["Na", "4a", 0.2205, 0.786, 0.9031], ["Co", "4a", 0.1586, 0.8973, 0.1596], ["Co", "4a", 0.189, 0.4355, 0.3239], ["O", "4a", 0.0401, 0.7779, 0.0585], ["O", "4a", 0.0898, 0.4178, 0.1635], ["O", "4a", 0.0956, 0.9224, 0.3321], ["O", "4a", 0.1546, 0.8362, 0.6855], ["O", "4a", 0.1571, 0.5836, 0.4263], ["O", "4a", 0.1632, 0.0629, 0.0692], ["O", "4a", 0.1996, 0.2831, 0.841]], "relaxed_in": "r²SCAN+U (U = 2.3 eV on Co)", "before_relaxation": {"source": "a measured one from the Crystallography Open Database", "space_group": "Pca2_1", "cell": {"a": 9.548, "b": 9.904, "c": 10.192}, "sites": [["Na", "4a", 0.0131, 0.2438, 0], ["Na", "4a", 0.0177, 0.6647, 0.2467], ["Na", "4a", 0.0606, 0.1649, 0.2671], ["Na", "4a", 0.0752, 0.545, 0.9771], ["Na", "4a", 0.0865, 0.0102, 0.5328], ["Na", "4a", 0.1545, 0.0633, 0.8333], ["Na", "4a", 0.1635, 0.6084, 0.6404], ["Na", "4a", 0.2131, 0.2726, 0.5686], ["Na", "4a", 0.2291, 0.7864, 0.9003], ["Co", "4a", 0.1583, 0.9008, 0.1543], ["Co", "4a", 0.1865, 0.4314, 0.3129], ["O", "4a", 0.0426, 0.7828, 0.0511], ["O", "4a", 0.0797, 0.4244, 0.1633], ["O", "4a", 0.0888, 0.9227, 0.3253], ["O", "4a", 0.16, 0.8363, 0.6764], ["O", "4a", 0.1627, 0.5791, 0.4179], ["O", "4a", 0.1692, 0.0667, 0.0709], ["O", "4a", 0.1992, 0.2918, 0.8374]]}}, "notes_on_the_results": {"notes": ["Through its 4 to 6 O, each Na shares faces with 0 to 6 Na, edges with 2 to 7 Na and 0 to 2 Co, and corners with 10 to 15 Na (Na–O–Na 71 to 158°) and 1 to 6 Co. Through its 4 O, Co1 shares edges with 6 Na, and corners with 12 Na. Through its 3 O, Co2 shares edges with 3 Na, and corners with 13 Na.", "The relaxed crystal is itself among the listed phases, one from the Materials Project, and the Materials Project or the COD lists a sample in its space group.", "Occupations of the d shells' natural orbitals, out of 1 for each spin, with U = 2.3 eV on Co: Co1, majority 1.00 × 2, 0.99 × 3 and minority 1.00, 0.33, 0.32, 0.21, 0.19; Co2, majority 1.00 × 2, 0.99 × 2, 0.94 and minority 0.99, 0.85, 0.25, 0.18, 0.10.", "The electrons with a U may settle in several states, and this is the lowest that a search found in this cell.", "The band gap is direct, at the zone-boundary point k = (0.5, 0, 0). The valence bands are as high at the zone-boundary point k = (0.5, 0.5, 0), to within 0.01 eV. Here k is in the reciprocal axes of the conventional cell."]}, "run_times": {"relaxation_and_ground_state": ["The learned potential PET-OMat, first guess at the structure, which DFT may not use (72 atoms): 28 s on 4 vCPUs (AMD EPYC).", "r²SCAN+U single point, 61 runs (spin-polarised): from 15 s (72 atoms, 8 k-points, light settings) to 7.2 min (72 atoms, 54 k-points) on 16 vCPUs, summing to 50 min.", "r²SCAN+U single point (72 atoms, 8 k-points, light settings): 58 s on 4 vCPUs (Intel Xeon).", "r²SCAN+U search for the lowest filling of the orbitals, 2 runs (72 atoms, 4 k-points, spin-polarised, light settings): 51 s to 13 min each on 16 vCPUs (AMD EPYC).", "r²SCAN+U relaxation (72 atoms, 3×3×3 k-mesh, spin-polarised, 9 steps): 2.4 min on 16 vCPUs (AMD EPYC).", "r²SCAN+U single point with band energies, 2 runs (72 atoms, 54 k-points, spin-polarised): 5.4 min (bands at 58 k-points) and 5.5 min (bands at 30 k-points) on 16 vCPUs (Intel Xeon).", "Together these used 21 vCPU-hours."]}}